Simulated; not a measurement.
{"formula": "ThOTe", "space_group": "P4/nmm", "property": "relaxed structure and ground state", "method": {"name": "optB86b-vdW", "program": "VASP 6.6.1", "in_general": "The crystal is relaxed with density functional theory in VASP, a plane-wave PAW code, using optB86b-vdW, a nonlocal van der Waals functional, with spin. DFT starts from a learned potential's guess (PET-MAD or PET-OMat) where that lies near the starting structure, and from the starting structure too where the guess goes far. A few collinear magnetic orders are tried wherever a moment survives, and the relaxation keeps the starting symmetry unless such an order lowers it. All this is at 0 K, for perfectly ordered crystals, without zero-point energy, spin–orbit coupling or a Hubbard U. VASP gives the energies, forces and stresses, and our own optimiser moves the atoms and the cell, with the stress corrected for the finite cutoff.", "caveats": ["Spin–orbit coupling, which is left out, may narrow or close this gap. In our tests on 257 tellurides, pooled over methods from PBE and r²SCAN to hybrids and G₀W₀, it took 0.2 eV off the gap in the median, and up to 0.6."]}, "notes": ["Thorium has no stable isotope, so this crystal is radioactive."], "structure": {"origin_choice": 2, "cell": {"a": 4.132, "c": 7.578}, "sites": [["Th", "2c", 0.25, 0.25, 0.1689], ["O", "2a", 0.75, 0.25, 0], ["Te", "2c", 0.25, 0.25, 0.6346]], "relaxed_in": "optB86b-vdW", "starting_structure": "a measured one from the Crystallography Open Database", "before_relaxation": {"space_group": "P4/nmm", "origin_choice": 2, "cell": {"a": 4.128, "c": 7.558}, "sites": [["Th", "2c", 0.25, 0.25, 0.1708], ["O", "2a", 0.75, 0.25, 0], ["Te", "2c", 0.25, 0.25, 0.6348]]}}, "values": {"volume_Å3_per_atom": 21.56, "density_g_per_cm3": 9.64, "formation_energy_eV_per_atom": -2.751, "band_gap_eV": 0.22, "least_direct_gap_eV": 0.22, "magnetic_order": "none"}, "measured": ["Measured at an unlisted temperature: a = 4.128 Å and c = 7.558 Å (Beck and Dausch, Zeitschrift für anorganische und allgemeine Chemie 571, 162, 1989; COD 1539644). The relaxed volume is 0.5% larger. In the measured cell, the relaxed fractional coordinates put every atom within 0.02 Å of its measured place."], "notes_on_the_results": {"notes": ["Relaxed ThOTe: space group P4/nmm, 6 atoms in the primitive cell, 21.56 Å³ per atom, 9.64 g/cm³", "Neighbours: Th has 4 O at 2.43 Å and 5 Te (4 at 3.28 and 1 at 3.53 Å) [1 more Te at 4.05 Å]. O has 4 Th at 2.43 Å. Te has 5 Th (4 at 3.28 and 1 at 3.53 Å). The shortest Th–Th distance is 3.88 Å.", "DFT ends in this structure both from the starting structure and from a learned potential's guess.", "Formation energy: −2.751 eV per atom, from fcc Th (space group Fm-3m), O₂ molecules and trigonal Te (space group P3_121).", "Magnetism: no moments survive from a start with parallel spins.", "Band gap (optB86b-vdW): 0.22 eV, direct, at Γ. Spin–orbit coupling, which is left out, may narrow or close this gap. In our tests on 257 tellurides, pooled over methods from PBE and r²SCAN to hybrids and G₀W₀, it took 0.2 eV off the gap in the median, and up to 0.6."]}, "run_times": {"this_calculation": ["VASP, optB86b-vdW single point, 5 runs (6 atoms): from 41 s to 52 s (both of those: 144 k-points) on 16 vCPUs, summing to 3.8 min.", "The learned potential PET-OMat, finite-difference Hessian to precondition DFT's relaxation, 3 runs (6 atoms): 7 to 8 s each on 4 vCPUs (Intel Xeon), summing to 22 s.", "VASP, optB86b-vdW relaxation, 3 runs (6 atoms): from 56 s (75 k-points, 3 steps) to 3.9 min (64 k-points, 10 steps) on 16 vCPUs (AMD EPYC), summing to 6.6 min.", "VASP, optB86b-vdW single point with band energies (6 atoms, 150 k-points, bands at 111 k-points): 73 s on 16 vCPUs (AMD EPYC).", "Together these used 3.1 vCPU-hours."]}}